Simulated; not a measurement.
{"material": "amorphous Ga₃₇Mg₂₉In₂₈Sn₆ oxide", "nominal_atomic_percent": {"Ga": 15.51, "In": 11.74, "Mg": 12.16, "O": 58.07, "Sn": 2.52}, "how_its_cells_were_made": "The learned potential PET-MAD-S 1.6 cooled 6 melts of about 99 atoms (starting temperature 3100 to 3800 K) at 67 to 83 K/ps, with its pressure corrected to DFT's, to 45% of their starting temperature, and then to 300 K in a few ps. VASP, in r²SCAN+rVV10 without spin, then relaxed each glass's atoms and volume at 0 K. Springs kept the hot anions from pairing. So fast a quench leaves more disorder than a real glass has, and the composition may really crystallise or unmix.", "cell": "Number 4 of 6. One cell's values scatter about the glass's.", "atoms_in_the_cell": {"Ga": 15, "In": 11, "Mg": 12, "O": 57, "Sn": 3}, "structure": {"method": "A learned potential's quench, last relaxed in r²SCAN+rVV10 by our DFT code.", "cubic_cell_side_angstrom": 10.665, "positions_angstrom": {"Ga": [[5.23, 9.64, 0.3], [6.27, 8.61, 6.07], [5.57, 1.09, 6.33], [3.89, 8.23, 2.6], [9.69, 2.51, 2.67], [4.6, 5.02, 2.46], [4.72, 5.99, 7.37], [4.38, 3.03, 8.23], [6.3, 6.42, 4.27], [0.83, 0.2, 1.97], [1.38, 1.95, 5.36], [7.45, 10.19, 3.29], [7.74, 2.76, 8.63], [8.84, 7.45, 4.36], [0.31, 3.43, 10.64]], "In": [[9.74, 8.53, 7.57], [1.52, 5.98, 4.46], [0.88, 0.81, 8.06], [0.45, 7.87, 2.14], [2.04, 8.75, 10.16], [8.14, 2.26, 5.49], [8.16, 5.44, 7.4], [2.7, 5.28, 10.36], [7.46, 10.41, 8.7], [2.49, 9.53, 4.87], [6.45, 1.92, 0.61]], "Mg": [[4.47, 0.83, 2.53], [7.12, 7.69, 9.09], [9.67, 0.16, 10.52], [6.54, 3.06, 3.2], [2.7, 1.61, 10.45], [10.13, 10.07, 4.7], [3.95, 10.05, 7.87], [4.42, 3.56, 4.98], [2.02, 7.25, 7.42], [1.59, 4.25, 7.78], [10.44, 6.54, 9.9], [9.06, 5.28, 2.32]], "O": [[6.25, 5.94, 8.4], [5.56, 9.41, 9.18], [2.28, 7.66, 3.47], [1.95, 3.65, 0.96], [4.48, 2.91, 2.47], [1.59, 6.9, 0.5], [2.9, 3.33, 9.2], [2.41, 1.11, 1.78], [9.82, 0.94, 1.78], [8.01, 1.41, 9.96], [0.51, 9.56, 0.69], [5.71, 4.68, 3.97], [6.88, 3.83, 1.33], [7.53, 8.75, 7.41], [5.89, 3.14, 9.33], [4.02, 9.84, 3.5], [6.4, 9.27, 1.74], [8.27, 9.19, 10.31], [9.89, 3.8, 1.38], [2.94, 4.74, 3.55], [6.75, 6.87, 0.15], [6.01, 2.3, 5.08], [0.95, 0.22, 5.87], [3.05, 2.12, 4.61], [2.78, 8.85, 6.74], [4.39, 4.25, 6.82], [0.98, 2.62, 6.98], [7.71, 6.59, 2.94], [10.36, 6.36, 3.55], [7.06, 8.67, 4.44], [3.71, 8.73, 0.81], [8.54, 0.47, 4.59], [9.0, 8.97, 2.83], [7.86, 6.27, 5.51], [8.98, 6.87, 8.58], [1.5, 5.67, 6.42], [4.73, 0.78, 0.45], [4.96, 6.83, 2.92], [4.57, 5.14, 0.6], [0.77, 7.91, 8.71], [9.74, 10.47, 8.38], [5.25, 7.03, 5.91], [9.56, 6.84, 0.99], [6.59, 1.09, 2.61], [0.65, 4.81, 9.45], [0.62, 2.59, 3.73], [7.14, 1.33, 7.38], [8.59, 3.45, 7.07], [3.34, 6.35, 8.55], [5.17, 10.01, 6.26], [0.9, 9.8, 3.43], [2.49, 10.58, 9.18], [0.52, 1.7, 10.03], [8.19, 4.38, 9.46], [10.01, 8.34, 5.54], [4.18, 1.4, 7.49], [8.46, 3.36, 3.71]], "Sn": [[7.92, 7.97, 1.33], [6.44, 4.97, 10.36], [2.44, 2.93, 2.75]]}}, "density": {"method": "The volume that VASP's r²SCAN+rVV10 gave after the learned potential's quench.", "known_error": "It was 4% from the measured density (root mean square) in 45 oxide glasses and dense films.", "g_per_cm3": 5.3}, "thermal_conductivity": {"method": "Calculated by the harmonic theory of Allen and Feldman, in r²SCAN+rVV10 without spin, by our plane-wave PAW DFT code. That relaxed the cell's atoms again at its volume, to 0.003 eV/Å, and found its force constants by perturbation theory, at 500 eV and Γ. They were interpolated to 4×4×4 wavevectors, with the long-ranged forces of the Born charges. A mode's diffusivity sums its couplings to the others by the heat flux, and we gave that sum's delta function a Gaussian's standard deviation of 1.1 meV, which is four spacings of the lower half of the modes. The modes have Bose–Einstein statistics, and the structure is frozen at every temperature. Anharmonicity, the long free paths of sound waves, any electrons' heat and a film's interfaces are left out.", "known_error": "It usually reads low, and it failed its check on films. For about 55 bulk oxide glasses at room temperature, it gave a median 0.8 of the measured value, and 0.65 to 1.1 for eight in ten. About a quarter of those were measured as diffusivities, which we multiplied by our own heat capacities. For 19 oxide and nitride films the median was 0.8 too, but that range was 0.5 to 1.6, and it predicted the changes between one laboratory's films no better than assuming none. In–Zn and In–Ga–Zn oxides read 0.45 to 0.75, and no oxide of Hf or Zr could be checked. Other temperatures are nearly unchecked, and the cold values can be much lower still, as Si₃N₄'s was at 100 K.", "at_300_k_w_per_m_k": 0.8, "along_x_y_and_z_at_300_k_w_per_m_k": [0.73, 0.833, 0.838], "by_temperature_w_per_m_k": {"100 K": 0.427, "150 K": 0.576, "200 K": 0.679, "250 K": 0.751, "300 K": 0.8, "400 K": 0.861, "500 K": 0.894, "600 K": 0.913}}, "dielectric_response": {"method": "Perturbation theory in r²SCAN+rVV10 by our DFT code, on a shifted 2×2×2 mesh, with the ions' part from the harmonic modes at Γ. One soft mode can dominate that part in a cell.", "known_error": "These weren't themselves checked against measurements. In 356 oxide cells both constants were a median 2% above those of a method in VASP, whose static constant erred by about 25% against measured oxides. That one was 1.6 to 1.8 times too high for five of nine films with much La or Zr, and only 0.4 to 0.6 of the four highest measured constants, those of Nb₂O₅, SrTa₂O₆, LaLuO₃ and a bismuth borate.", "electronic_dielectric_constant": 3.67, "static_dielectric_constant": 11.5, "mean_born_charges_e": {"Ga": 2.83, "In": 3.13, "Mg": 2.07, "O": -1.99, "Sn": 3.91}}, "run_times": ["r²SCAN+rVV10 relaxation, perturbation theory with a field and Allen–Feldman sums in our DFT code (98 atoms): 581 s on 16 vCPUs (AMD EPYC)."]}